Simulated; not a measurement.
{"formula": "FeCu2Al3", "space_group": "Cmmm", "property": "plasma frequency and Fermi velocity", "method": {"name": "r²SCAN", "program": "The DFT code and BoltzTraP2 26.3.1", "known_error": "In our tests on 28 metals, its plasma frequencies missed the measured ones by 13% in the median and were mostly too high, most of all in the magnets Fe and FeSn, at 1.7 and 2.6 times the measured."}, "notes": ["BoltzTraP2 interpolated the bands from 2151 irreducible k-points. The sums over the Fermi surface are at 300 K, without spin–orbit coupling. The plasma frequency is Drude's, unscreened. All electrons are taken to have one mean free path λ, which isn't calculated. Correlations that make electrons heavier are left out.", "These are the figures of the magnetic order that is given, and can change much with that order.", "The remaining notes are on the crystal's structure and ground state.", "r²SCAN puts the magnetic metals Cr, Fe and Co too low in energy beside many of their compounds, so one that has been made can seem unstable, most of all where that element is among its competing phases.", "r²SCAN can give a metal moments that are too large, or that the real one lacks, and can choose the wrong order."], "values": {"plasma_frequency_eV": 4.45, "rms_fermi_velocity_1e5_m_per_s": 6.1, "resistivity_times_mean_free_path_1e-16_ohm_m2": 16.1, "lowest_plasma_frequency_eV": 3.52, "highest_plasma_frequency_eV": 5.13, "resistivity_times_mean_free_path_along_best_axis_1e-16_ohm_m2": 11.9, "resistivity_times_mean_free_path_along_worst_axis_1e-16_ohm_m2": 24.7}, "structure": {"cell": {"a": 4.149, "b": 12.493, "c": 5.834}, "sites": [["Fe", "4i", 0, 0.336, 0], ["Cu", "2a", 0, 0, 0], ["Cu", "2d", 0, 0, 0.5], ["Cu", "4j", 0, 0.3373, 0.5], ["Al", "4l", 0, 0.5, 0.2433], ["Al", "8n", 0, 0.1706, 0.2397]], "relaxed_in": "r²SCAN", "starting_structure": "a calculated one from the Alexandria database"}, "ground_state": {"method": "r²SCAN", "program": "dft", "energy_above_hull_meV_per_atom": 9, "magnetic_order": "antiferromagnetic"}, "notes_on_the_results": {"notes": ["The plasma frequency is 5.13 eV along a, 4.55 along b and 3.52 along c, with a root mean square of 4.45. On their own k-mesh, these sums have 0.26 states per eV and atom at the Fermi level.", "The resistivity times λ is 11.9 × 10⁻¹⁶ Ω m² along a, 16.0 along b and 24.7 along c, with a harmonic mean of 16.1."]}, "run_times": {"this_property": ["r²SCAN single point with band energies, 22 runs (24 atoms, 288 k-points, spin-polarised): from 36 s (bands at 162 k-points) to 1.8 min (bands at 284 k-points) on 16 vCPUs, summing to 20 min.", "BoltzTraP2, band interpolation and Boltzmann transport, 5 runs (24 atoms, 22 bands): from 7 s (56 irreducible k-points) to 33 s (2,151 irreducible k-points) on 4 vCPUs (Intel Xeon), summing to 68 s.", "Together these used 5.4 vCPU-hours."]}}